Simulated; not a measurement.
{"formula": "RbTl5Cl6", "space_group": "C2/m", "property": "relaxed structure and formation energy", "method": {"name": "r²SCAN+rVV10", "program": "our DFT code"}, "notes": ["A learned potential took the relaxation's first steps, and DFT finished it. No distortion of lower symmetry was looked for, except any that an order of spins or orbitals brings, so the crystal may be unstable against one.", "The values with spin–orbit coupling rest on a further run, with no atom moved. All the others leave it out. In our tests on six compounds, our DFT code and VASP differed by 0.01 eV per atom on average in the coupling's effect on the formation energy.", "The hull is built from a list of measured and predicted phases of these elements, in the same method. Most of those were relaxed by a learned potential and then loosely by DFT, which in a few left the potential's cell as it was.", "Without spin–orbit coupling, which lowers free atoms of Tl, Pb, Bi and Po, the cohesive energy is too high.", "A label such as Tl1 counts that element's sites, in the structure's order.", "The formation energy is relative to bcc Rb, hcp Tl and Cl₂ molecules.", "Our list of phases has no other structure of this formula, so none was compared.", "Without spin–orbit coupling, the gap in r²SCAN+rVV10 of a halide of Tl or Pb is typically about 10% too narrow.", "With spin–orbit coupling a gap in r²SCAN+rVV10 is usually too narrow, so it needn't be nearer the real one than the gap without."], "values": {"formation_energy_eV_per_atom": -1.359, "energy_above_hull_meV_per_atom": 33, "cohesive_energy_eV_per_atom": 3.06, "band_gap_eV": 3.04, "gap_is_direct": false, "least_direct_gap_eV": 3.05, "density_g_per_cm3": 5.6, "volume_Å3_per_atom": 32.63, "magnetic_order": "none", "formation_energy_with_spin_orbit_eV_per_atom": -1.285, "band_gap_with_spin_orbit_eV": 2.8, "least_direct_gap_with_spin_orbit_eV": 2.81, "dimensions_of_bonding": 3, "is_polar": false, "nearest_neighbours_Å": {"Tl–Cl": 3.17, "Rb–Cl": 3.21}, "neighbours": {"Rb": "6 Cl (2 at 3.21 and 4 at 3.22 Å) [RbCl₆ octahedron]", "Tl1": "6 Cl (2 at 3.18 and 4 at 3.20 Å) [TlCl₆ octahedron]", "Tl2": "6 Cl (2 at 3.18 and 4 at 3.19 Å) [TlCl₆ octahedron]", "Tl3": "6 Cl (2 at 3.17, 2 at 3.20 and 2 at 3.21 Å) [TlCl₆ octahedron]", "Cl1": "5 Tl (3 at 3.18 and 2 at 3.21 Å) and 1 Rb at 3.21 Å", "Cl2": "5 Tl (1 at 3.17, 2 at 3.19 and 2 at 3.20 Å) and 1 Rb at 3.22 Å"}, "lowest_mixture_of_other_formulas": [{"formula": "TlCl", "space_group": "Pm-3m", "share_of_atoms": 0.833, "formation_energy_eV_per_atom": -1.214, "structure_is_from": "the Materials Project"}, {"formula": "RbCl", "space_group": "Pm-3m", "share_of_atoms": 0.167, "formation_energy_eV_per_atom": -2.282, "structure_is_from": "the Materials Project"}], "energy_above_that_mixture_meV_per_atom": 33}, "structure": {"cell": {"a": 7.828, "b": 13.554, "c": 7.829, "beta": 109.47}, "sites": [["Rb", "2a", 0, 0, 0], ["Tl", "2d", 0, 0.5, 0.5], ["Tl", "4g", 0, 0.3331, 0], ["Tl", "4h", 0, 0.1661, 0.5], ["Cl", "4i", 0.254, 0, 0.7512], ["Cl", "8j", 0.2476, 0.3318, 0.7479]], "relaxed_in": "r²SCAN+rVV10", "before_relaxation": {"source": "a calculated one from the Alexandria database", "space_group": "C2/m", "cell": {"a": 8.008, "b": 13.855, "c": 8.006, "beta": 109.51}, "sites": [["Rb", "2a", 0, 0, 0], ["Tl", "2d", 0, 0.5, 0.5], ["Tl", "4g", 0, 0.3334, 0], ["Tl", "4h", 0, 0.1665, 0.5], ["Cl", "4i", 0.2541, 0, 0.7505], ["Cl", "8j", 0.2477, 0.3316, 0.748]]}}, "notes_on_the_results": {"notes": ["Through their 6 Cl, Tl1 and Tl3 each share edges with 10 Tl, and corners with 4 Tl (Tl–Cl–Tl 179°). Through its 6 Cl, Tl2 shares edges with 9 Tl, and corners with 6 Tl (Tl–Cl–Tl 179°). That count leaves out Rb.", "The RbCl in the mixture lies 5 meV per atom below its usual form, which is in space group Fm-3m (COD 9009736).", "The relaxed crystal is itself among the listed phases, one from Alexandria.", "No moments survive from a start with parallel spins.", "The band gap is indirect, from Γ to the zone-boundary point k = (0, 1, 0). The least direct gap lies at the zone-boundary point k = (0, 1, 0). Here k is in the reciprocal axes of the conventional cell."], "on_the_method": {"known_error": "On compounds with a large volume per atom in our tests, it missed measured formation enthalpies by 0.06 eV per atom and volumes by 1.7% on average. Its competing phases and elements may have used any of our builds. Put on one zero, their energies agreed within 0.13 meV per atom in nine of ten, but about one magnetic run in fifty ended in another state."}}, "run_times": {"relaxation_and_ground_state": ["The learned potential PET-MAD, first guess at the structure, which DFT may not use (12 atoms): 22 s on 4 vCPUs (Intel Xeon).", "Our DFT code, r²SCAN+rVV10 single point, 2 runs (12 atoms, 3×3×3 k-mesh): 10 s and 21 s (spin-polarised) on 4 vCPUs (Intel Xeon).", "Our DFT code, r²SCAN+rVV10 relaxation, 2 runs (12 atoms): 5 s (96 k-points, 2 steps) and 6 s (3×3×3 k-mesh, 5 steps) on 16 vCPUs.", "Our DFT code, r²SCAN+rVV10 single point with band energies, 2 runs (12 atoms, 3×3×3 k-mesh): 10 s (bands at 44 k-points) and 13 s (bands at 80 k-points) on 16 vCPUs (Intel Xeon).", "Our DFT code, r²SCAN+rVV10 single point with band energies (12 atoms, 3×3×3 k-mesh, bands at 15 k-points): 21 s on 4 vCPUs (Intel Xeon).", "Our DFT code, r²SCAN+rVV10+SOC single point with band energies, 2 runs (12 atoms, 3×3×3 k-mesh): 5 s (with a search for the band edges over many further k-points) and 15 s (bands at 8 k-points) on 16 vCPUs.", "Together these used 19 vCPU-minutes."]}}